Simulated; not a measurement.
{"formula": "Zr4C3N", "space_group": "Pm-3m", "property": "plasma frequency and Fermi velocity", "method": {"name": "r²SCAN", "program": "The DFT code and BoltzTraP2 26.3.1", "known_error": "In our tests on 28 metals, its plasma frequencies missed the measured ones by 13% in the median and were mostly too high, most of all in the magnets Fe and FeSn, at 1.7 and 2.6 times the measured."}, "notes": ["BoltzTraP2 interpolated the bands from 85 irreducible k-points. The sums over the Fermi surface are at 300 K, without spin–orbit coupling. The plasma frequency is Drude's, unscreened. All electrons are taken to have one mean free path λ, which isn't calculated. Correlations that make electrons heavier are left out."], "structure": {"cell": {"a": 4.68}, "sites": [["Zr", "1a", 0, 0, 0], ["Zr", "3c", 0, 0.5, 0.5], ["C", "3d", 0.5, 0, 0], ["N", "1b", 0.5, 0.5, 0.5]], "relaxed_in": "r²SCAN", "starting_structure": "a calculated one from the Alexandria database"}, "values": {"plasma_frequency_eV": 4.7, "rms_fermi_velocity_1e5_m_per_s": 7.7, "resistivity_times_mean_free_path_1e-16_ohm_m2": 17.3}, "ground_state": {"method": "r²SCAN", "program": "dft", "energy_above_hull_meV_per_atom": 0, "magnetic_order": "none"}, "run_times": {"this_property": ["r²SCAN single point with band energies, 2 runs (8 atoms, 500 k-points): 4 s (bands at 40 k-points) and 5 s (bands at 85 k-points) on 4 vCPUs (AMD EPYC).", "r²SCAN single point with band energies (8 atoms, 500 k-points, bands at 320 k-points): 6 s on 16 vCPUs (AMD EPYC).", "BoltzTraP2, band interpolation and Boltzmann transport, 2 runs (8 atoms, 5 bands): 7 s (40 irreducible k-points) and 10 s (85 irreducible k-points) on 4 vCPUs (AMD EPYC).", "Together these used 3.3 vCPU-minutes."]}}